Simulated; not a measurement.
{"formula": "CuSc2B4O10", "space_group": "P2_1/c", "property": "orbital make-up of the electronic states", "method": {"name": "r²SCAN+U (U = 3 eV on Cu), with Löwdin's projections of the states", "program": "our DFT code", "known_error": "In our tests on eleven compounds of Cr to Ni, VASP's U, which acts on other orbitals than our DFT code's, gave the d states 1 to 9 points more of the valence edge, in one made the lowest empty state another band's, and moved the d states' centre up by up to 0.4 eV and the anion's p down by up to 0.6 in the five where those were compared, while another choice of orbitals often changes a share by 10 to 60% of itself."}, "notes": ["Our DFT code projects the states on free atoms' orbitals, made orthogonal by Löwdin's method, and our own script averages over energy, so counts and shares are approximate.", "A shell's centre is the mean energy of the middle 80% of its filled states, over all its element's atoms, and its marks are the means around their 10% and 90% points. Its count includes its share of the bonds, so a formally empty shell has one too.", "What a shell has below the lowest energy that is counted, as in the 2s bands of N, O and F, is left out, so its count can be short.", "Energies are from the valence-band top, and states are counted down to −12 eV. A shell may have gaps between its marks, so its centre is a mean and needn't be a level. Weight in a distant band can pull a mark far out, and the centre too.", "The U lowers the filled states of the shell that it acts on and raises the empty ones, so these figures depend on its size.", "The shares of the highest filled and the lowest empty state are means over any states that are degenerate with them. Those within 0.3 eV can differ, since a flatter band nearby can outweigh that state.", "The rest of the states lies in shells that aren't named, such as most elements' outer s, or in no orbital, as between the atoms. Most metals' empty p shells aren't projected on, so their neighbours' counts and shares take in part of that weight.", "The d shell of Sc is wide enough to take in part of the neighbours' states, so its weight in the filled states can be too high.", "The remaining notes are on the crystal's structure and ground state.", "In our tests on ten oxides and oxychlorides of divalent Cu, the gap in r²SCAN with a U missed measured ones by 0.4 eV on average, and was from 1.0 too narrow to 0.4 too wide.", "r²SCAN+U can choose the wrong magnetic order, or give one to a crystal that really has none."], "caution": "The crystal's structure or ground state is in some doubt; see the notes after the results.", "structure": {"cell": {"a": 4.451, "b": 7.018, "c": 9.128, "beta": 90.72}, "sites": [["Cu", "2a", 0, 0, 0], ["Sc", "4e", 0.0052, 0.0935, 0.6604], ["B", "4e", 0.4644, 0.2266, 0.4245], ["B", "4e", 0.4694, 0.5959, 0.3308], ["O", "4e", 0.2087, 0.0897, 0.1719], ["O", "4e", 0.2222, 0.1048, 0.4644], ["O", "4e", 0.3205, 0.0939, 0.8604], ["O", "4e", 0.3337, 0.6546, 0.1899], ["O", "4e", 0.3524, 0.7269, 0.4436]], "relaxed_in": "r²SCAN+U (U = 3 eV on Cu)", "starting_structure": "a calculated one from the Open Quantum Materials Database"}, "values": {"filled_shells": {"Cu 3d": {"electrons_per_atom": 9.2, "centre_eV": -3.27, "lower_mark_eV": -5.7, "upper_mark_eV": -1.2}, "Sc 3d": {"electrons_per_atom": 1.1, "centre_eV": -3.18, "lower_mark_eV": -6.3, "upper_mark_eV": -1.2}, "B 2p": {"electrons_per_atom": 1.0, "centre_eV": -5.87, "lower_mark_eV": -8.2, "upper_mark_eV": -3.3}, "O 2p": {"electrons_per_atom": 4.9, "centre_eV": -3.54, "lower_mark_eV": -7.3, "upper_mark_eV": -0.9}}, "shares_within_0.3_eV_of_the_valence_band_top_percent": {"O 2p": 74, "Cu 3d": 21, "Sc 3d": 1, "the rest": 2}, "shares_within_0.3_eV_of_the_conduction_band_bottom_percent": {"Cu 3d": 66, "O 2p": 28, "Sc 3d": 1, "B 2p": 1, "the rest": 4}, "shares_of_the_highest_filled_state_percent": {"O 2p": 75, "Cu 3d": 22, "Sc 3d": 1, "the rest": 2}, "shares_of_the_lowest_empty_state_percent": {"Cu 3d": 66, "O 2p": 28, "B 2p": 1, "the rest": 4}}, "ground_state": {"method": "r²SCAN+U", "program": "our DFT code", "energy_above_hull_meV_per_atom": 10, "magnetic_order": "antiferromagnetic", "kind_of_order_is_decided_in_this_method": false}, "notes_on_the_results": {"notes": ["The remaining notes are on the crystal's structure and ground state.", "The magnetic order is undecided, since the lowest states are too close to rank with confidence.", "The gap depends on the order: in r²SCAN+U and on the same k-points, another state, with a net moment of 1.0 μB per formula unit, has a gap that is 0.07 eV narrower.", "The electrons with a U may settle in several states, and this is the lowest that a search found in this cell."]}, "run_times": {"this_property": ["Our DFT code, r²SCAN+U single point with density of states (34 atoms, 72 k-points, 624-point k-mesh for the density of states, spin-polarised): 3.0 min on 16 vCPUs (AMD EPYC)."]}}